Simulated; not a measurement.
{"formula": "Mg4Ni3Pd", "space_group": "R-3m", "property": "Bader charges", "method": {"name": "r²SCAN, with Bader's analysis of the density", "program": "our DFT code", "known_error": "In our tests on over 100 crystals, our DFT code's and VASP's mean charges of an element differed by 0.01 e in the median, and by about 0.3 e at most, in perchlorates, where our DFT code's match a calculation with all the electrons."}, "notes": ["Sites are numbered by element in the order of the structure's list, and are given only where an element's atoms differ by 0.05 e or more.", "A Bader charge is not an oxidation state: in a salt it's usually smaller, and in an alloy it also counts how the atoms share the space.", "Our own script averages the atoms' charges, and gives any maximum of the density on a bond between two like atoms of a non-metal or metalloid to those atoms.", "Electrons between the atoms, as in an electride, count as an atom's unless the density has a maximum there."], "caution": "The crystal's structure or ground state is in some doubt; see the notes after the results.", "values": {"mean_charges_e": {"Mg": 1.57, "Ni": -1.45, "Pd": -1.91}, "charges_of_unlike_sites_e": {"Ni1": -1.59, "Ni2": -1.38}, "mean_basin_volumes_Å3": {"Mg": 5.4, "Ni": 21.9, "Pd": 26.6}}, "structure": {"cell": {"a": 4.319, "c": 21.179}, "sites": [["Mg", "6c", 0, 0, 0.1231], ["Mg", "6c", 0, 0, 0.3734], ["Ni", "3a", 0, 0, 0], ["Ni", "6c", 0, 0, 0.2507], ["Pd", "3b", 0, 0, 0.5]], "relaxed_in": "r²SCAN", "starting_structure": "a calculated one from the Alexandria database"}, "ground_state": {"method": "r²SCAN", "program": "our DFT code", "energy_above_hull_meV_per_atom": 64, "magnetic_order": "ferromagnetic"}, "notes_on_the_results": {"notes": ["The remaining notes are on the crystal's structure and ground state.", "DFT often gives a metal weak moments that the real one lacks, so this one's may not be real."]}, "run_times": {"this_property": ["Our DFT code, r²SCAN single point with Bader charges (8 atoms, 864 k-points, spin-polarised): 30 s on 16 vCPUs (AMD EPYC)."]}}